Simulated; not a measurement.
{"formula": "K3CoRh2Se6", "space_group": "C2/m", "property": "relaxed structure and formation energy", "method": {"name": "r²SCAN", "program": "dft", "known_error": "On compounds other than oxides and halides in our tests, it missed measured formation enthalpies by 0.06 eV per atom and volumes by 1.6% on average. Its competing phases and elements may have used any of our builds. Put on one zero, their energies agreed within 0.13 meV per atom in nine of ten, but about one magnetic run in fifty ended in another state."}, "notes": ["A learned potential took the relaxation's first steps, and DFT finished it. No distortion of lower symmetry was looked for, except any that an order of spins or orbitals brings, so the crystal may be unstable against one.", "The hull is built from a list of measured and predicted phases of these elements, in the same method. Most of those were relaxed by a learned potential and then loosely by DFT, which in a few left the potential's cell as it was.", "In our tests the cohesive energies of 22 transition metals missed by 0.4 eV per atom on average, and a compound carries its elements' errors in proportion.", "A label such as K1 counts that element's sites, in the structure's order.", "Our list of phases has no other structure of this formula, so none was compared."], "values": {"formation_energy_eV_per_atom": -0.811, "energy_above_hull_meV_per_atom": 37, "cohesive_energy_eV_per_atom": 3.59, "band_gap_eV": 1.05, "gap_is_direct": false, "least_direct_gap_eV": 1.21, "density_g_per_cm3": 5.3, "volume_Å3_per_atom": 22.33, "magnetic_order": "none", "dimensions_of_bonding": 3, "is_polar": false, "nearest_neighbours_Å": {"Co–Se": 2.45, "Rh–Se": 2.53, "K–Se": 3.21}, "neighbours": {"K1": "6 Se (4 at 3.21 and 2 at 3.26 Å)", "K2": "6 Se (2 at 3.21, 2 at 3.23 and 2 at 3.24 Å)", "Co": "6 Se (4 at 2.45 and 2 at 2.46 Å) [CoSe₆ octahedron, angles 82 to 98°]", "Rh": "6 Se at 2.53 Å [RhSe₆ octahedron, angles 79 to 99°]", "Se1": "1 Co at 2.46 Å, 2 Rh at 2.53 Å and 3 K (2 at 3.23 and 1 at 3.26 Å)", "Se2": "1 Co at 2.45 Å, 2 Rh at 2.53 Å and 3 K (2 at 3.21 and 1 at 3.24 Å)"}, "shortest_distances_of_other_pairs_Å": {"K–K": 3.76, "Rh–Rh": 3.79, "Co–Rh": 3.79}, "lowest_mixture_of_other_formulas": [{"formula": "K2CoSe2", "space_group": "Ibam", "share_of_atoms": 0.417, "formation_energy_eV_per_atom": -1.006, "structure_is_from": "the Materials Project"}, {"formula": "KRh4Se8", "space_group": "C2/m", "share_of_atoms": 0.361, "formation_energy_eV_per_atom": -0.651, "structure_is_by_analogy": true}, {"formula": "KRhSe2", "space_group": "P-3m1", "share_of_atoms": 0.222, "formation_energy_eV_per_atom": -0.872, "structure_is_from": "Alexandria"}], "energy_above_that_mixture_meV_per_atom": 37}, "structure": {"cell": {"a": 6.573, "b": 11.385, "c": 7.488, "beta": 107.01}, "sites": [["K", "2a", 0, 0, 0], ["K", "4g", 0, 0.3299, 0], ["Co", "2d", 0, 0.5, 0.5], ["Rh", "4h", 0, 0.1666, 0.5], ["Se", "4i", 0.2317, 0, 0.6698], ["Se", "8j", 0.2186, 0.3376, 0.6686]], "relaxed_in": "r²SCAN", "before_relaxation": {"source": "a calculated one from the Alexandria database", "space_group": "C2/m", "cell": {"a": 6.662, "b": 11.536, "c": 7.475, "beta": 107.28}, "sites": [["K", "2a", 0, 0, 0], ["K", "4g", 0, 0.3297, 0], ["Co", "2d", 0, 0.5, 0.5], ["Rh", "4h", 0, 0.1666, 0.5], ["Se", "4i", 0.2318, 0, 0.6665], ["Se", "8j", 0.217, 0.3382, 0.6654]]}}, "notes_on_the_results": {"notes": ["Through its 6 Se, Co shares edges with 6 Rh. Through its 6 Se, Rh shares edges with 3 Co and 3 Rh. That count leaves out K.", "The formation energy is relative to bcc K, ferromagnetic fcc Co (lower in r²SCAN than its usual form), fcc Rh and trigonal Se.", "No lower state came from starting with parallel or opposed spins.", "The band gap is indirect, from a point near k = (0.25, 0, 0.42) to a point near k = (0.51, 0, −0.47). The least direct gap lies at a point near k = (0.47, 0, −0.43). Here k is in the reciprocal axes of the conventional cell.", "At its size, the gap in r²SCAN is typically 20 to 40% too narrow, by our tests, and can be under half the real one."]}, "run_times": {"relaxation_and_ground_state": ["The learned potential PET-OMat, first guess at the structure, which DFT may not use (12 atoms): 8 s on 4 vCPUs (AMD EPYC).", "r²SCAN single point, 3 runs (12 atoms): from 4 s (3×3×3 k-mesh, light settings) to 35 s (180 k-points) on 4 vCPUs, summing to 61 s.", "r²SCAN single point, 6 runs (spin-polarised, light settings): from 15 s (12 atoms, 5×5×5 k-mesh) to 87 s (24 atoms, 64 k-points) on 16 vCPUs, summing to 4.0 min.", "r²SCAN relaxation (12 atoms, 32 k-points, 5 steps): 10 s on 4 vCPUs (AMD EPYC).", "r²SCAN relaxation, 2 runs (12 atoms, 160 k-points, spin-polarised): 59 s (7 steps) and 68 s (6 steps) on 16 vCPUs (Intel Xeon).", "r²SCAN single point with band energies (12 atoms, 32 k-points, bands at 85 k-points): 12 s on 16 vCPUs (Intel Xeon).", "r²SCAN single point with band energies, 2 runs (12 atoms, 32 k-points): 22 s (bands at 41 k-points) and 27 s (bands at 43 k-points) on 4 vCPUs.", "Together these used 1.8 vCPU-hours."]}}